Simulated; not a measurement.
{"series": "Ions by the loss of F from WH₅₋ₙFₙ, in the gas", "what_changes": "the number of H ligands that F replaces, n", "about": "These values are gathered from the members' own records, and the series may have further members that aren't given here. A pair of members is compared in the methods that have both. The methods disagree on it if two put it in opposite orders, each by more than any stated margin, and it's otherwise too close to tell if one is within that margin. Signs are counted likewise. A percentage is null where the mean size is within the margin. Agreement between methods doesn't show that they're right.", "quantities": [{"quantity": "the threshold at 0 K of dissociative attachment, with the electron on what is lost, in eV", "methods_and_checks": ["A threshold is the least energy that an electron has to bring for the parts at rest, with no barrier or resonance calculated, and a negative one means that the step gives out energy. Single points in PySCF, in a triple-zeta basis with diffuse functions (quadruple zeta for CCSD(T)), on ωB97X-D3(BJ) structures, with a shared spin–orbit shift and, unless the value is vertical, zero-point energy. A member may never have been made. Each ion has the lowest form that any start reached. Other isomers weren't searched for, and may lie lower. Thresholds of attachment aren't checked against measurements."], "members": [{"member": "e⁻ + WH2F3 → WH2F2 + F⁻", "note": "The singlet of WH2F2 lies too close to its triplet to be sure of its spin.", "ωB97M-V": 1.37, "PBE0-D3(BJ)": 1.46, "r²SCAN-D4": 1.64, "B2GP-PLYP-D3(BJ)": 1.41, "CCSD(T)": 1.39}, {"member": "e⁻ + WHF4 → WHF3 + F⁻", "ωB97M-V": 1.55, "PBE0-D3(BJ)": 1.6, "r²SCAN-D4": 1.84, "B2GP-PLYP-D3(BJ)": 1.57, "CCSD(T)": 1.54}, {"member": "e⁻ + WF5 → WF4 + F⁻", "ωB97M-V": 1.25, "PBE0-D3(BJ)": 1.47, "r²SCAN-D4": 1.59, "B2GP-PLYP-D3(BJ)": 1.29, "CCSD(T)": 1.2}], "agreement": {"margin": 0.05, "all methods": {"on_each_member's_sign": {"agree": 3, "disagree": 0}, "on_each_pair's_order": {"agree": 2, "disagree": 0, "too_close_to_tell": 1}}, "PBE0-D3(BJ) against ωB97M-V": {"on_each_member's_sign": {"agree": 3, "disagree": 0}, "on_each_pair's_order": {"agree": 2, "disagree": 0, "too_close_to_tell": 1}, "mean_difference": 0.12, "mean_absolute_difference_as_percent_of_the_mean_size": 8.6, "mean_absolute_difference_in_changes_between_members_as_percent_of_their_mean_size": 56.7}, "r²SCAN-D4 against ωB97M-V": {"on_each_member's_sign": {"agree": 3, "disagree": 0}, "on_each_pair's_order": {"agree": 2, "disagree": 0, "too_close_to_tell": 1}, "mean_difference": 0.3, "mean_absolute_difference_as_percent_of_the_mean_size": 21.6, "mean_absolute_difference_in_changes_between_members_as_percent_of_their_mean_size": 23.3}, "B2GP-PLYP-D3(BJ) against ωB97M-V": {"on_each_member's_sign": {"agree": 3, "disagree": 0}, "on_each_pair's_order": {"agree": 3, "disagree": 0}, "mean_difference": 0.0333, "mean_absolute_difference_as_percent_of_the_mean_size": 2.4, "mean_absolute_difference_in_changes_between_members_as_percent_of_their_mean_size": 6.7}, "CCSD(T) against ωB97M-V": {"on_each_member's_sign": {"agree": 3, "disagree": 0}, "on_each_pair's_order": {"agree": 3, "disagree": 0}, "mean_difference": -0.0133, "mean_absolute_difference_as_percent_of_the_mean_size": 1.9, "mean_absolute_difference_in_changes_between_members_as_percent_of_their_mean_size": 23.3}}}, {"quantity": "the threshold at 0 K of dissociative ionisation, in eV", "methods_and_checks": ["A threshold is the least energy that an electron has to bring for the parts at rest, with no barrier or resonance calculated, and a negative one means that the step gives out energy. Single points in PySCF, in a triple-zeta basis with diffuse functions (quadruple zeta for CCSD(T)), on ωB97X-D3(BJ) structures, with a shared spin–orbit shift and, unless the value is vertical, zero-point energy. A member may never have been made. Each ion has the lowest form that any start reached. Other isomers weren't searched for, and may lie lower. The check that follows covers only the members that are marked as within it. On 16 measured thresholds of dissociative ionisation (of halomethanes, three hydrides and three carbonyls), ωB97M-V is off by a mean of 0.25 eV (2.1%), which passes the limit of 3% that was set beforehand, as do its trends."], "members": [{"member": "e⁻ + WH2F3 → WH2F2⁺ + F + 2 e⁻", "ωB97M-V": 13.02, "PBE0-D3(BJ)": 12.99, "r²SCAN-D4": 13.15, "B2GP-PLYP-D3(BJ)": 13.0, "CCSD(T)": 13.0}, {"member": "e⁻ + WHF4 → WHF3⁺ + F + 2 e⁻", "ωB97M-V": 13.55, "PBE0-D3(BJ)": 13.43, "r²SCAN-D4": 13.58, "B2GP-PLYP-D3(BJ)": 13.51, "CCSD(T)": 13.54}, {"member": "e⁻ + WF5 → WF4⁺ + F + 2 e⁻", "ωB97M-V": 13.65, "PBE0-D3(BJ)": 13.5, "r²SCAN-D4": 13.57, "B2GP-PLYP-D3(BJ)": 13.6, "CCSD(T)": 13.64}], "agreement": {"margin": 0.05, "all methods": {"on_each_member's_sign": {"agree": 3, "disagree": 0}, "on_each_pair's_order": {"agree": 2, "disagree": 0, "too_close_to_tell": 1}}, "PBE0-D3(BJ) against ωB97M-V": {"on_each_member's_sign": {"agree": 3, "disagree": 0}, "on_each_pair's_order": {"agree": 3, "disagree": 0}, "mean_difference": -0.1, "mean_absolute_difference_as_percent_of_the_mean_size": 0.7, "mean_absolute_difference_in_changes_between_members_as_percent_of_their_mean_size": 19.0}, "r²SCAN-D4 against ωB97M-V": {"on_each_member's_sign": {"agree": 3, "disagree": 0}, "on_each_pair's_order": {"agree": 2, "disagree": 0, "too_close_to_tell": 1}, "mean_difference": 0.0267, "mean_absolute_difference_as_percent_of_the_mean_size": 0.6, "mean_absolute_difference_in_changes_between_members_as_percent_of_their_mean_size": 33.3}, "B2GP-PLYP-D3(BJ) against ωB97M-V": {"on_each_member's_sign": {"agree": 3, "disagree": 0}, "on_each_pair's_order": {"agree": 3, "disagree": 0}, "mean_difference": -0.0367, "mean_absolute_difference_as_percent_of_the_mean_size": 0.3, "mean_absolute_difference_in_changes_between_members_as_percent_of_their_mean_size": 4.8}, "CCSD(T) against ωB97M-V": {"on_each_member's_sign": {"agree": 3, "disagree": 0}, "on_each_pair's_order": {"agree": 3, "disagree": 0}, "mean_difference": -0.0133, "mean_absolute_difference_as_percent_of_the_mean_size": 0.1, "mean_absolute_difference_in_changes_between_members_as_percent_of_their_mean_size": 1.6}}}, {"quantity": "the threshold at 0 K of dissociative attachment, with the electron on what remains, in eV", "methods_and_checks": ["A threshold is the least energy that an electron has to bring for the parts at rest, with no barrier or resonance calculated, and a negative one means that the step gives out energy. Single points in PySCF, in a triple-zeta basis with diffuse functions (quadruple zeta for CCSD(T)), on ωB97X-D3(BJ) structures, with a shared spin–orbit shift and, unless the value is vertical, zero-point energy. A member may never have been made. Each ion has the lowest form that any start reached. Other isomers weren't searched for, and may lie lower. Thresholds of attachment aren't checked against measurements."], "members": [{"member": "e⁻ + WH2F3 → WH2F2⁻ + F", "note": "The doublet of WH2F2⁻ lies too close to its quartet to be sure of its spin.", "ωB97M-V": 3.78, "PBE0-D3(BJ)": 3.76, "r²SCAN-D4": 4.06, "B2GP-PLYP-D3(BJ)": 3.89, "CCSD(T)": 3.75}, {"member": "e⁻ + WHF4 → WHF3⁻ + F", "note": "The methods disagree on the spin of WHF3⁻: the quartet is lower in PBE0-D3(BJ), by up to 0.02 eV. The relaxed WHF3⁻ is taken as the doublet in every method.", "ωB97M-V": 3.4, "PBE0-D3(BJ)": 3.55, "r²SCAN-D4": 3.84, "B2GP-PLYP-D3(BJ)": 3.48, "CCSD(T)": 3.34}, {"member": "e⁻ + WF5 → WF4⁻ + F", "ωB97M-V": 2.55, "PBE0-D3(BJ)": 2.71, "r²SCAN-D4": 2.96, "B2GP-PLYP-D3(BJ)": 2.65, "CCSD(T)": 2.49}], "agreement": {"margin": 0.05, "all methods": {"on_each_member's_sign": {"agree": 3, "disagree": 0}, "on_each_pair's_order": {"agree": 3, "disagree": 0}}, "PBE0-D3(BJ) against ωB97M-V": {"on_each_member's_sign": {"agree": 3, "disagree": 0}, "on_each_pair's_order": {"agree": 3, "disagree": 0}, "mean_difference": 0.0967, "mean_absolute_difference_as_percent_of_the_mean_size": 3.4, "mean_absolute_difference_in_changes_between_members_as_percent_of_their_mean_size": 14.6}, "r²SCAN-D4 against ωB97M-V": {"on_each_member's_sign": {"agree": 3, "disagree": 0}, "on_each_pair's_order": {"agree": 3, "disagree": 0}, "mean_difference": 0.377, "mean_absolute_difference_as_percent_of_the_mean_size": 11.6, "mean_absolute_difference_in_changes_between_members_as_percent_of_their_mean_size": 13.0}, "B2GP-PLYP-D3(BJ) against ωB97M-V": {"on_each_member's_sign": {"agree": 3, "disagree": 0}, "on_each_pair's_order": {"agree": 3, "disagree": 0}, "mean_difference": 0.0967, "mean_absolute_difference_as_percent_of_the_mean_size": 3.0, "mean_absolute_difference_in_changes_between_members_as_percent_of_their_mean_size": 2.4}, "CCSD(T) against ωB97M-V": {"on_each_member's_sign": {"agree": 3, "disagree": 0}, "on_each_pair's_order": {"agree": 3, "disagree": 0}, "mean_difference": -0.05, "mean_absolute_difference_as_percent_of_the_mean_size": 1.5, "mean_absolute_difference_in_changes_between_members_as_percent_of_their_mean_size": 2.4}}}]}